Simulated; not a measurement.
{"formula": "Ca2BiF", "space_group": "P2_1/c", "property": "point defect", "of": {"defect": "Bi vacancy"}, "method": {"name": "DD-RSH-CAM supercell at one k-point, with the atoms held where r²SCAN+rVV10 left them after a search in PBEsol, and corrected for its size", "program": "VASP 6.6.1, with our DFT code for the band gap and the permittivities, our DFT code for the step to the valence-band top, and pydefect 0.10.1 for the correction", "known_error": "Seven anion vacancies' levels were 0.2 eV from measured ones on average. Any check of this hybrid's levels against measurement, here or in the notes, used r²SCAN's step from the supercell's highest filled level to the valence-band top. None was repeated with the hybrid's own step, which is used here. That step is calculated in our DFT code, and is taken to be the same in VASP."}, "notes": ["Charges from +3 to −1 were calculated, in a supercell of 48 atoms whose images lie 9.7 Å apart. There, at one mean-value k-point, away from Γ, VASP relaxed eleven defect structures with PBEsol, and then, with r²SCAN+rVV10, the best at each charge that the defect held. A relaxation stops, often at its first step in the second functional, once it is predicted to gain under 4 meV more in the first or 8 meV in the second, and that gain is counted. One that runs out of steps may have up to 50 meV left. The size correction (after Kumagai and Oba) uses a static permittivity of 13 to 29 by axis.", "In our tests on seven alkali halides, DD-RSH-CAM's gap was within 0.45 eV of the measured one in five, and 0.8 and 1.3 eV too wide in the two fluorides. So this gap may be too wide, and levels may lie nearer one edge or both than is given.", "The remaining notes are on the crystal's structure and ground state.", "Without spin–orbit coupling, the gap in r²SCAN+rVV10 of a compound of Pb, Bi or Po can be far wider than the real one, as it is in PbTe and Bi₂Te₃.", "With spin–orbit coupling a gap in r²SCAN+rVV10 is usually too narrow, so it needn't be nearer the real one than the gap without."], "values": {"host_band_gap_eV": 1.75, "stable_charges": [2, 1, 0], "transition_levels": [{"charges": "+2/+1", "above_valence_band_eV": 0.52, "below_conduction_band_eV": 1.23}, {"charges": "+1/0", "above_valence_band_eV": 1.58, "below_conduction_band_eV": 0.17}]}, "structure": {"cell": {"a": 9.001, "b": 6.67, "c": 7.064, "beta": 101.91}, "sites": [["Ca", "4e", 0.0428, 0.2398, 0.3807], ["Ca", "4e", 0.3574, 0.5064, 0.2185], ["Bi", "4e", 0.2821, 0.5113, 0.688], ["F", "4e", 0.0993, 0.0449, 0.6561]], "relaxed_in": "r²SCAN+rVV10", "starting_structure": "a calculated one from the Alexandria database"}, "ground_state": {"method": "r²SCAN+rVV10", "program": "our DFT code", "energy_above_hull_meV_per_atom": 18, "magnetic_order": "none"}, "notes_on_the_results": {"notes": ["VASP then ran DD-RSH-CAM on five of the defect's structures and on the perfect cell, with the atoms held. Those are the states that were stable in r²SCAN or might become so, and the hybrid hasn't tested any other charge. The valence-band top is the perfect cell's highest level, moved by DD-RSH-CAM's own step from its k-point to the true top, and the gap of 1.7 eV is DD-RSH-CAM's by our DFT code. These values leave out spin–orbit coupling, which narrows the ground state's gap by 0.42 eV. The step from the perfect cell's highest filled level to the valence-band top is 0.44 eV, by two DD-RSH-CAM runs in our DFT code on r²SCAN+rVV10's structures: the perfect supercell at its one k-point, and the crystal's own cell on a k-mesh. Having only one k-point shifts that level, usually downwards through the exact exchange, and counting the step from it cancels that error. DD-RSH-CAM's share of exact exchange falls from 100% at short range to 13% at long range, which is the inverse of the crystal's electronic permittivity, and is half way between at 0.4 Å.", "As the Fermi level rises through the gap, the defect's charge goes from +2 to +1, then 0. (+2/+1) lies 0.52 eV above the valence-band top and 1.23 eV below the conduction-band bottom. (+1/0) lies 1.58 eV above the valence-band top and 0.17 eV below the conduction-band bottom. No negative state was found to be stable in the gap (though the crossing (0/−1) lies only 0.13 eV inside the conduction band).", "At a charge of +2, with one unpaired electron and 52% of the atoms' spin on three Bi and three Ca, its 8 nearest Ca (at first 3.18 to 3.67 Å away) move by up to 0.4 Å outwards, and its 3 nearest F (at first 3.50 to 3.82 Å away) move about 0.1 Å inwards. At a charge of +1, its 8 nearest Ca (at first 3.18 to 3.67 Å away) move by up to 0.3 Å outwards and 0.1 Å inwards, and its 3 nearest F (at first 3.50 to 3.82 Å away) move about 0.05 Å inwards. At a charge of 0, with one unpaired electron and 38% of the atoms' spin on three Ca, its 8 nearest Ca (at first 3.18 to 3.67 Å away) move by up to 0.2 Å outwards and 0.1 Å inwards, and its 3 nearest F (at first 3.50 to 3.82 Å away) move about 0.05 Å inwards."]}, "run_times": {"this_property": ["Our DFT code, r²SCAN DFPT permittivity and Born charges with their ground state (16 atoms, 60 k-points, further k-points of its own for the field's response): 2.4 min on 16 vCPUs (AMD EPYC).", "Our DFT code, RPA@r²SCAN dielectric matrix at one q-point with its ground state (16 atoms, 2 k-points, 1,731 empty bands, 150 eV screening cutoff): 55 s on 16 vCPUs (AMD EPYC).", "Our DFT code, DD-RSH-CAM single point (16 atoms, 40 k-points): 1.9 min on 32 vCPUs (AMD EPYC).", "Our DFT code, DD-RSH-CAM's screened stand-in single point with band energies (16 atoms, 40 k-points, bands at 2 k-points): 3.5 min on 32 vCPUs (Intel Xeon).", "Our DFT code, r²SCAN single point (16 atoms, 24 k-points): 14 s on 4 vCPUs (AMD EPYC).", "Our DFT code, r²SCAN single point (16 atoms, 90 k-points): 11 s on 16 vCPUs (AMD EPYC).", "Our DFT code, r²SCAN single point with band energies (16 atoms, 24 k-points, bands at 74 k-points): 17 s on 16 vCPUs (AMD EPYC).", "Our DFT code, r²SCAN single point with band energies, 3 runs (16 atoms): from 17 s (24 k-points, bands at 10 k-points) to 24 s (24 k-points, bands at 22 k-points) on 4 vCPUs (AMD EPYC), summing to 62 s.", "Our DFT code, HSE06 single point with band energies (16 atoms, 40 k-points, bands at 2 k-points): 2.1 min on 32 vCPUs (AMD EPYC).", "Our DFT code, r²SCAN DFPT Γ-point phonons, permittivity and Born charges with their ground state (16 atoms, 36 k-points, 100-point k-mesh for the density and further k-points of its own for the field's response): 2.0 min on 16 vCPUs (AMD EPYC).", "pydefect, finite-size charge corrections, 17 runs: 2 to 3 s each on 4 vCPUs, summing to 40 s.", "Our DFT code, DD-RSH-CAM single point of the perfect supercell for the step to the valence-band top (48 atoms, 1 k-point): 40 s on 16 vCPUs (Intel Xeon).", "Our DFT code, DD-RSH-CAM single point with band edges for the step to the valence-band top (16 atoms, 48 k-points): 1.8 min on 16 vCPUs (Intel Xeon).", "Its runs, timed or not, include those on the perfect crystal, and the semilocal search for the defect's structures."]}}